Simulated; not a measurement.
{"property": "formation energy and charge levels of a defect in a 2D semiconductor or insulator", "host": "monolayer WS₂ (2H)", "formula": "WS2", "defect": "In on a site of W", "symbol": "In_W", "series": ["Atoms on a site of W, in monolayer WS₂, with what is put in changing", "Monolayers with In on the site of a cation, with the host changing"], "method": "Plane-wave PAW DFT in our DFT code, on a free-standing monolayer that repeats only in its plane, with no symmetry and no vibrations. r²SCAN+rVV10 made 63 rough relaxations in a cell of 48 sites at one k-point, from different sites, remade bonds, random moves and net spins, and from the lowest neutral shapes among 120 relaxations in the learned potential PET-MAD and in another. r²SCAN+rVV10 relaxed the lowest few at each charge in the main cell of 108 sites at Γ, and HSE06, which has no dispersion here, relaxed the lowest few of those, and each charge's shape at the next. r²SCAN+rVV10 also tried HSE06's lowest. rev-vdW-DF2 relaxed only r²SCAN+rVV10's lowest, or failing that HSE06's. Each of these three functionals has its own lattice, which is held. Forces were brought under 0.025 eV/Å. The charges from −2 to +2 were tried. The screened hybrid is a single point on HSE06's structure. It is r²SCAN with a share of exact exchange that follows the sheet's calculated screening, from 7% at short range to 100% at long range. Spin–orbit coupling is only in the values that name it, which are single points with any moment along the normal. Each listed charge's lowest state in the main cell was tested by our DFT code's search for lower electronic states. A charged cell is corrected to a lone defect by our own form of the dielectric-slab correction (after Komsa and others, Phys. Rev. X 4, 031044), with r²SCAN+rVV10's static polarisabilities and the far atoms' potentials.", "lab_check_and_known_error": "This kind missed its lab check for levels, sites and ionisation energies, and passed it for the type of doping. The levels were measured by tunnelling in Mo and W dichalcogenides on substrates, while these sheets are free, and are themselves uncertain by 0.1 to 0.35 eV. With spin–orbit shifts added, HSE06's one-electron levels missed 21 measured depths by 0.30 eV on average (14% of the gap, against a mark of 10%), mostly by being shallower, and ordered 87% of clearly different pairs rightly. Its charge transition levels missed 12 by 0.29 eV (15%), the screened hybrid's by 0.27 (14%), and both ordered only 55% rightly. HSE06 had the measured type of doping in 24 of 26 cases, and the site, shape or spin in 10 of 14, some of them measured on thicker crystals, and two hosts' ionisation energies missed by 3% on average. Before doubtful measurements were set aside those were 25 of 29, 10 of 15 and, for three hosts, 6%. No formation energy was checked against a measurement. In r²SCAN+rVV10, and mostly in Mo and W dichalcogenides, a cell about twice as large moved formation energies and levels by 0.02 eV on average (under 1% of the mean energy or gap), though a shallow carrier's can move by 0.2. In that functional VASP repeated 49 formation energies to 0.02 eV on average (0.7% of their mean size), and 99 levels to under 0.01 eV (0.3% of the gap). In 59 cases from across this kind, a search with three times the starts found an HSE06 state that was over 0.1 eV lower (4% of a typical gap) at 10 of 195 charges, by up to 0.85 eV, though at none in a Mo or W dichalcogenide.", "definitions": "A defect counts as named while its guests stay near their sites and no other atom leaves its own by most of a bond. Other defects of the same atoms, such as swaps, weren't searched in full. Charge transition levels are thermodynamic, between the lowest shapes and spins found at each charge, and include the weakly screened energy of charging a sheet in vacuum. Of the band gaps, only the screened hybrid's and G₀W₀'s have that energy too, so a level just beyond another method's edge (a negative depth) can be inside a free sheet's gap. The screened hybrid's depths can be a few tenths of an eV too large, as its gap is mostly wider than G₀W₀'s and lacks spin–orbit coupling. A substrate or a dielectric would narrow the gap, and make donors and acceptors shallower. A carrier spreads over the cell if its mean weight on the outer half of the atoms is over 60% of that on all. A charge that is only such a carrier isn't counted, and a method that doesn't hold a charge has no value for its levels. A defect that is positive at mid-gap acts as a donor, and one that is negative as an acceptor, while a neutral one may still be a deep trap. There two charges are given where a level lies within 0.1 eV, and a neutral defect's spread carrier counts as given up. The screening length is 2π times the in-plane polarisability. One-electron levels are Kohn–Sham eigenvalues above that method's valence band, aligned by the far atoms with no charge correction. They're among the ten bands on either side of the last filled one, less those that spread over the cell. Without spin or spin–orbit coupling each holds two electrons. HSE06's solid reservoirs have r²SCAN+rVV10's cells, which are scaled to its own minimum unless they hold layers, chains or molecules. In a limit that is rich in one of the host's elements, the monolayer sets the other's, and no further compound is considered. A method in which the monolayer is unstable against its elements has no such limits. Heights count from the bent sheet, and nearest atoms are in Å from the defect's middle, with z along the normal. Moments are Hirshfeld's. A small v is a vacancy.", "notes": ["In_W(+1) is counted, in r²SCAN+rVV10 and the runs that start from it, with a net spin of 2 μB (but nearer 0 with spin–orbit coupling, where it's free).", "In_W(+1) has another spin within 0.05 eV in HSE06, so its spin is undecided.", "In_W(+1) has opposed moments in HSE06, which favours them, so it may be a broken-symmetry stand-in for the true spin state. Its largest moment is 0.3 μB there, and 0.2 in r²SCAN+rVV10.", "In_W(0) has another spin within 0.05 eV in HSE06, so its spin is undecided.", "In_W(0) has opposed moments in HSE06, which favours them, so it may be a broken-symmetry stand-in for the true spin state. Its largest moment is 0.3 μB there, and 0.3 in r²SCAN+rVV10.", "In_W(-1) has another spin within 0.05 eV in HSE06, so its spin is undecided.", "In_W(-1) has opposed moments in HSE06, which favours them, so it may be a broken-symmetry stand-in for the true spin state. Its largest moment is 0.4 μB there, and 0.3 in r²SCAN+rVV10.", "In HSE06 the level to the charge +2 lies well inside the valence band, and isn't listed."], "host_values": {"lattice_constants_Å": {"HSE06": [3.159], "r²SCAN+rVV10": [3.17], "rev-vdW-DF2": [3.173]}, "bonds_in_HSE06_Å": {"W–S": [2.4]}, "band_gap_eV": {"HSE06": 2.36, "screened hybrid": 2.93, "r²SCAN+rVV10": 1.97, "rev-vdW-DF2": 1.86, "r²SCAN+rVV10 with spin–orbit coupling": 1.71, "G₀W₀ from r²SCAN, on HSE06's structure": 2.7}, "valence_band_from_the_vacuum_eV": {"HSE06": -6.11, "screened hybrid": -6.43, "r²SCAN+rVV10": -5.95, "rev-vdW-DF2": -5.93, "r²SCAN+rVV10 with spin–orbit coupling": -5.72}, "static_screening_length_in_r²SCAN+rVV10_Å": 37.7, "formation_energy_eV_per_formula_unit": {"HSE06": -2.74, "r²SCAN+rVV10": -2.55, "rev-vdW-DF2": -2.49}}, "formation_energy_when_neutral_eV": {"from solid In (I4/mmm) and bcc W": {"HSE06": 5.57, "r²SCAN+rVV10": 5.04, "rev-vdW-DF2": 5.32}, "on the two limits": "They are lower bounds, since a guest's own compounds with the host's elements may form first, which can raise them by several eV.", "W-rich, with In from solid In (I4/mmm)": {"HSE06": 5.57, "r²SCAN+rVV10": 5.04, "rev-vdW-DF2": 5.32}, "S-rich, with In from solid In (I4/mmm)": {"HSE06": 2.82, "r²SCAN+rVV10": 2.49, "rev-vdW-DF2": 2.83}}, "charge_with_the_Fermi_level_at_mid_gap": {"HSE06": "0", "screened hybrid": "0", "r²SCAN+rVV10": "0", "rev-vdW-DF2": "0 or -1"}, "charges_stable_within_the_gap": {"HSE06": [1, 0, -1], "screened hybrid": [1, 0, -1, -2]}, "charge_transition_levels": [{"transition": "(+1/0)", "caution": "Some of these results are doubtful; see the notes after them.", "from_the_vacuum_eV": {"HSE06": -5.94, "screened hybrid": -5.95, "r²SCAN+rVV10": -5.91, "rev-vdW-DF2": -5.88, "r²SCAN+rVV10 with spin–orbit coupling": -5.83}, "above_the_valence_band_eV": {"HSE06": 0.18, "screened hybrid": 0.48, "r²SCAN+rVV10": 0.05, "rev-vdW-DF2": 0.05, "r²SCAN+rVV10 with spin–orbit coupling": -0.11}, "below_the_conduction_band_eV": {"HSE06": 2.19, "screened hybrid": 2.45, "r²SCAN+rVV10": 1.93, "rev-vdW-DF2": 1.82, "r²SCAN+rVV10 with spin–orbit coupling": 1.82}, "notes_on_the_results": {"caution": ["At the charge +1, r²SCAN+rVV10 has another shape or spin than HSE06, and rev-vdW-DF2 starts from that."]}}, {"transition": "(0/-1)", "from_the_vacuum_eV": {"HSE06": -4.77, "screened hybrid": -4.8, "r²SCAN+rVV10": -4.81, "rev-vdW-DF2": -4.93, "r²SCAN+rVV10 with spin–orbit coupling": -4.79}, "above_the_valence_band_eV": {"HSE06": 1.34, "screened hybrid": 1.64, "r²SCAN+rVV10": 1.14, "rev-vdW-DF2": 1.0, "r²SCAN+rVV10 with spin–orbit coupling": 0.94}, "below_the_conduction_band_eV": {"HSE06": 1.02, "screened hybrid": 1.29, "r²SCAN+rVV10": 0.83, "rev-vdW-DF2": 0.87, "r²SCAN+rVV10 with spin–orbit coupling": 0.78}}, {"transition": "(-1/-2)", "from_the_vacuum_eV": {"HSE06": -3.74, "screened hybrid": -3.76, "r²SCAN+rVV10": -3.79, "rev-vdW-DF2": -3.86, "r²SCAN+rVV10 with spin–orbit coupling": -3.77}, "above_the_valence_band_eV": {"HSE06": 2.37, "screened hybrid": 2.67, "r²SCAN+rVV10": 2.16, "rev-vdW-DF2": 2.07, "r²SCAN+rVV10 with spin–orbit coupling": 1.95}, "below_the_conduction_band_eV": {"HSE06": -0.01, "screened hybrid": 0.26, "r²SCAN+rVV10": -0.19, "rev-vdW-DF2": -0.21, "r²SCAN+rVV10 with spin–orbit coupling": -0.24}}], "agreement_of_the_methods": "HSE06, r²SCAN+rVV10 and rev-vdW-DF2 agree on the sign of the formation energy from the elements, and span 0.53 eV, or 10% of the largest. HSE06, screened hybrid, r²SCAN+rVV10 and rev-vdW-DF2 agree on its charge at mid-gap, though a level lies close to there. From the vacuum, the 4 functionals' (+1/0) levels span 0.07 eV, or 3% of HSE06's gap. From the vacuum, the 4 functionals' (0/-1) levels span 0.16 eV, or 7% of HSE06's gap. From the vacuum, the 4 functionals' (-1/-2) levels span 0.12 eV, or 5% of HSE06's gap.", "states": [{"charge": 1, "method": "HSE06", "net_spin_μB": 0, "structure": "One In lies on a site of W, with 6 S at 2.55 (×2) and 2.58 (×4) Å and 6 W at 3.26 (×2) and 3.28 (×4) Å.", "largest_moments_μB": ["W -0.33", "W 0.33", "W 0.27", "W -0.27"], "Bader_charges_e": ["In +1.36"], "one_electron_levels_in_the_gap_eV": {"HSE06": ["0.17: up, filled, 63% on W, 35% on S", "0.80: up, empty, 59% on W, 37% on S", "1.16: up, empty, 63% on W, 33% on S", "2.23: up, empty, 74% on W, 25% on S", "0.17: down, filled, 63% on W, 35% on S", "0.80: down, empty, 60% on W, 37% on S", "1.16: down, empty, 63% on W, 33% on S", "2.23: down, empty, 74% on W, 25% on S"], "r²SCAN+rVV10 with spin–orbit coupling": ["0.05 (×2): filled", "0.32 (×2): empty", "0.55 (×2): empty"]}, "charge_correction_eV": 0.75, "nearest_atoms": ["In 0.00 0.00 0.00", "S 1.72 -0.99 1.59", "S 1.72 -1.00 -1.59", "S 0.01 2.03 -1.59", "S 0.01 2.03 1.59", "S -1.76 -1.02 1.59", "S -1.76 -1.02 -1.59", "W 1.65 -2.81 0.00", "W 3.26 -0.03 0.00", "W -1.56 2.88 0.00", "W -3.28 -0.09 0.00", "W 1.63 2.85 0.00", "W -1.66 -2.84 0.00"], "next_states_found": [{"higher_by_eV": {"HSE06": 0.0}, "net_spin_μB": 2, "structure": "One In lies on a site of W, with 6 S at 2.55 (×2) and 2.58 (×4) Å and 6 W at 3.26 (×2) and 3.29 (×4) Å."}]}, {"charge": 0, "method": "HSE06", "net_spin_μB": 1, "structure": "One In lies on a site of W, with 6 S at 2.56 Å and 6 W at 3.27 Å.", "largest_moments_μB": ["W 0.34", "W 0.34", "W 0.31", "W 0.31", "W -0.31", "W -0.31"], "Bader_charges_e": ["In +1.39"], "one_electron_levels_in_the_gap_eV": {"HSE06": ["0.29: up, filled, 60% on W, 38% on S", "0.34: up, filled, 61% on W, 36% on S", "1.28: up, empty, 62% on W, 34% on S", "2.26: up, empty, 74% on W, 25% on S", "0.31: down, filled, 60% on W, 37% on S", "1.17: down, empty, 60% on W, 37% on S", "1.46: down, empty, 63% on W, 33% on S"], "r²SCAN+rVV10 with spin–orbit coupling": ["0.05: filled", "0.13: filled", "0.25: filled", "0.60: empty", "0.67: empty", "0.82: empty"]}, "nearest_atoms": ["In 0.00 0.00 0.00", "S 0.00 2.01 1.59", "S -1.74 -1.00 1.59", "S 0.00 2.01 -1.59", "S -1.74 -1.00 -1.59", "S 1.74 -1.00 -1.59", "S 1.74 -1.00 1.59", "W -1.61 2.85 0.00", "W -3.27 -0.03 0.00", "W 1.66 -2.81 0.00", "W 3.27 -0.03 0.00", "W -1.68 -2.81 0.00", "W 1.60 2.86 0.00"], "next_states_found": [{"higher_by_eV": {"HSE06": 0.01}, "net_spin_μB": 3, "structure": "One In lies on a site of W, with 6 S at 2.56 Å and 6 W at 3.27 Å."}]}, {"charge": -1, "method": "HSE06", "net_spin_μB": 0, "structure": "One In lies on a site of W, with 6 S at 2.55 (×4) and 2.59 (×2) Å and 6 W at 3.22 (×2), 3.26 (×2) and 3.30 (×2) Å.", "largest_moments_μB": ["W 0.36", "W -0.36", "W -0.24", "W 0.24", "W 0.10", "W -0.10"], "Bader_charges_e": ["In +1.41"], "one_electron_levels_in_the_gap_eV": {"HSE06": ["0.49: up, filled, 59% on W, 39% on S", "0.71: up, filled, 60% on W, 37% on S", "1.49: up, empty, 62% on W, 34% on S", "0.49: down, filled, 59% on W, 39% on S", "0.71: down, filled, 60% on W, 37% on S", "1.49: down, empty, 62% on W, 34% on S"], "r²SCAN+rVV10 with spin–orbit coupling": ["0.29 (×2): filled", "0.52 (×2): filled", "0.88 (×2): empty"]}, "charge_correction_eV": 0.8, "nearest_atoms": ["In 0.00 0.00 0.00", "S -0.03 1.99 -1.59", "S 1.70 -1.02 1.59", "S 1.70 -1.02 -1.59", "S -0.03 1.99 1.59", "S -1.77 -1.02 1.58", "S -1.77 -1.02 -1.58", "W 3.22 -0.01 0.00", "W 1.60 2.80 0.00", "W 1.64 -2.81 0.00", "W -1.62 2.83 0.00", "W -3.30 -0.06 0.00", "W -1.70 -2.83 0.00"], "next_states_found": [{"higher_by_eV": {"HSE06": 0.03}, "net_spin_μB": 2, "structure": "One In lies on a site of W, with 6 S at 2.54 (×4) and 2.59 (×2) Å and 6 W at 3.23 (×2), 3.26 (×2) and 3.31 (×2) Å."}]}, {"charge": -2, "method": "HSE06", "net_spin_μB": 1, "structure": "One In lies on a site of W, with 6 S at 2.52 (×2) and 2.57 (×4) Å and 6 W at 3.23 (×2), 3.27 (×2) and 3.29 (×2) Å.", "largest_moments_μB": ["W 0.31", "W 0.31", "W 0.06", "W 0.06"], "Bader_charges_e": ["In +1.43"], "one_electron_levels_in_the_gap_eV": {"HSE06": ["0.64: up, filled, 57% on W, 40% on S", "0.76: up, filled, 59% on W, 38% on S", "1.04: up, filled, 62% on W, 34% on S", "0.87: down, filled, 58% on W, 39% on S", "1.00: down, filled, 60% on W, 37% on S", "1.64: down, empty, 62% on W, 34% on S"], "r²SCAN+rVV10 with spin–orbit coupling": ["0.43: filled", "0.63 (×2): filled", "0.74: filled", "0.80: filled", "0.99: empty"]}, "charge_correction_eV": 3.19, "nearest_atoms": ["In 0.00 0.00 0.00", "S 1.69 -0.97 -1.60", "S 1.69 -0.97 1.60", "S -0.02 2.02 1.58", "S -1.76 -0.99 1.58", "S -0.02 2.02 -1.58", "S -1.76 -0.99 -1.58", "W 1.60 -2.80 0.00", "W 3.23 0.02 0.00", "W -1.61 2.87 0.00", "W -3.29 -0.05 0.00", "W 1.61 2.85 0.00", "W -1.66 -2.82 0.00"]}], "run_times": ["r²SCAN+rVV10 single point in our DFT code (48 atoms): 13 s on 4 vCPUs (AMD EPYC).", "r²SCAN+rVV10 rough relaxations of the search, up to eight in turn, in our DFT code, 17 runs (48 atoms): 17 to 1,903 s each on 4 vCPUs (AMD EPYC, Intel Xeon).", "relaxations with a learned potential, and not DFT (48 atoms): 9 s on one shared H100.", "relaxations with the learned potential PET-MAD, and not DFT (48 atoms): 96 s on 16 vCPUs (AMD EPYC).", "r²SCAN+rVV10 single point in our DFT code, 7 runs (108 atoms): 21 to 187 s each on 16 vCPUs (AMD EPYC, Intel Xeon).", "r²SCAN+rVV10 relaxation in our DFT code, 8 runs (108 atoms): 32 to 194 s each on 16 vCPUs (AMD EPYC, Intel Xeon).", "HSE06 single point in our DFT code (108 atoms): 15 s on one H200.", "HSE06 relaxation in our DFT code, 6 runs (108 atoms): 86 to 582 s each on 16 vCPUs (AMD EPYC, Intel Xeon).", "HSE06 relaxation in our DFT code, 5 runs (108 atoms): 10 to 18 s each on one H200.", "HSE06 search for a lower electronic state in our DFT code (108 atoms): 1,162 s on 32 vCPUs (Intel Xeon).", "r²SCAN+rVV10 search for a lower electronic state in our DFT code, 7 runs (108 atoms): 135 to 3,890 s each on 16 vCPUs (AMD EPYC, Intel Xeon).", "screened hybrid single point in our DFT code (108 atoms): 20 s on one H200.", "screened hybrid single point with a search for a lower electronic state in our DFT code (108 atoms): 2,530 s on 32 vCPUs (Intel Xeon).", "rev-vdW-DF2 single point in our DFT code (108 atoms): 19 s on 16 vCPUs (AMD EPYC).", "rev-vdW-DF2 relaxation with a search for a lower electronic state in our DFT code, 5 runs (108 atoms): 140 to 439 s each on 16 vCPUs (Intel Xeon).", "r²SCAN+rVV10 spin–orbit single point in our DFT code (108 atoms): 9 s on one H200.", "r²SCAN+rVV10 spin–orbit single point with a search for a lower electronic state in our DFT code (108 atoms): 450 s on 32 vCPUs (Intel Xeon).", "HSE06 search for a lower electronic state in our DFT code, 4 runs (108 atoms): 26 to 37 s each on one H200.", "screened hybrid single point with a search for a lower electronic state in our DFT code, 4 runs (108 atoms): 63 to 74 s each on one H200.", "r²SCAN+rVV10 spin–orbit single point with a search for a lower electronic state in our DFT code, 3 runs (108 atoms): 26 to 75 s each on one H200.", "r²SCAN+rVV10 spin–orbit single point with a search for a lower electronic state in our DFT code (108 atoms): 38 s on one H100."]}